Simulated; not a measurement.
{"formula": "CuGaTeSe", "space_group": "Cc", "property": "point defect", "of": {"defect": "Cu on Ga's site"}, "method": {"name": "r²SCAN+rVV10 supercell at one k-point, searched from several starting structures in PBEsol, corrected for its size, and set against HSE06's band edges", "program": "VASP 6.6.1, with our DFT code for the band edges and the permittivity, and pydefect 0.10.1 for the correction"}, "notes": ["Charges from +2 to −4 were calculated, in a supercell of 48 atoms whose images lie 10.8 Å apart. There, at one mean-value k-point, away from Γ, VASP relaxed 23 defect structures with PBEsol, and then, with r²SCAN+rVV10, the best at each charge that the defect held. A relaxation stops, often at its first step in the second functional, once it is predicted to gain under 4 meV more in the first or 8 meV in the second, and that gain is counted. One that runs out of steps may have up to 50 meV left. The size correction (after Kumagai and Oba) uses a static permittivity of 12.4 to 13.5 by axis.", "The remaining notes are on the crystal's structure and ground state.", "r²SCAN+rVV10 puts Cu's and Ag's filled d levels too high, so such a compound's gap is typically 0.6 to 1.1 eV too narrow, and can close."], "caution": "Some of these results are doubtful; see the notes after them.", "values": {"host_band_gap_eV": 1.36, "stable_charges": [0, -1, -2], "transition_levels": [{"charges": "0/-1", "above_valence_band_eV": 0.08, "below_conduction_band_eV": 1.28, "kind": "probably a shallow acceptor"}, {"charges": "-1/-2", "above_valence_band_eV": 0.42, "below_conduction_band_eV": 0.94}], "formation_energy_with_fermi_level_at_valence_band_top_eV": {"0": 1.11, "-1": 1.2, "-2": 1.61}, "formation_energy_with_fermi_level_in_mid_gap_eV": 0.25, "growth_for_these_energies": {"favours_the_defect": "most", "chemical_potentials_from_elements_at_0_K_eV": {"Cu": -0.06, "Ga": -1.02}, "in_equilibrium_with": ["the phases into which the crystal would decompose, in its place", "solid CuGaTe₂ from the Materials Project", "solid Cu₂GaTe₃ from Alexandria"]}, "opposite_growth": {"chemical_potentials_from_elements_at_0_K_eV": {"Cu": 0.0, "Ga": -0.47}, "in_equilibrium_with": ["the phases into which the crystal would decompose, in its place", "solid CuGaSe₂ from the Materials Project", "solid GaSe from the Materials Project"], "adds_to_formation_energy_eV": 0.5}, "unpaired_electrons": {"0": null, "-1": 1, "-2": 0}}, "structure": {"cell": {"a": 8.189, "b": 8.187, "c": 7.026, "beta": 125.01}, "sites": [["Cu", "4a", 0, 0.138, 0], ["Ga", "4a", 0.0242, 0.3854, 0.4995], ["Te", "4a", 0.1337, 0.1195, 0.7503], ["Se", "4a", 0.1417, 0.3725, 0.2492]], "relaxed_in": "r²SCAN+rVV10", "starting_structure": "a calculated one from the Open Quantum Materials Database"}, "ground_state": {"method": "r²SCAN+rVV10", "program": "our DFT code", "energy_above_hull_meV_per_atom": 14, "magnetic_order": "none"}, "notes_on_the_results": {"notes": ["Aligned by the mean electrostatic potential, HSE06's valence-band top lies 0.47 eV below r²SCAN+rVV10's, and its conduction-band bottom 0.23 eV above r²SCAN+rVV10's, whose gap is 0.67 eV with the supercell's settings. These values leave out spin–orbit coupling, which narrows the ground state's gap by 0.08 eV. Unless it is said below, a deep level stays put while those edges move, so its depth changes by that edge's shift.", "At a charge of 0 and −1 the hole has a wide orbital made of the band's own states, so that hole's energy is counted from the valence-band top, and moves with it from r²SCAN to HSE06.", "At a charge of −2, it has 2 Se at 2.40 Å and 2 Te at 2.55 Å, where Ga had 2 Se at 2.45 Å and 2 Te at 2.62 Å. At a charge of −1, with one unpaired electron and 30% of the atoms' spin on two Cu and one Te, it has 2 Se at 2.40 Å and 2 Te at 2.56 Å, where Ga had 2 Se at 2.45 Å and 2 Te at 2.62 Å. At a charge of 0, it has 2 Se at 2.39 Å and 2 Te at 2.54 to 2.57 Å, where Ga had 2 Se at 2.45 Å and 2 Te at 2.62 Å.", "These energies put the crystal 14 meV per atom above its competing phases of other formulas, which is within the functional's error, so it is taken as level with them, which narrows the chemical potentials' range or fixes them.", "The following capture's numbers are only for information, and aren't settled, since a carrier has a wide orbital, which so small a cell confines. At a charge of −1 the defect can capture an electron from the conduction-band bottom, which frees 0.94 eV. The atoms then move, by 0.9 amu^½ Å in mass-weighted distance, and give 0.04 eV to phonons, so the emission peaks at 0.90 eV. Of that relaxation, 0.02 eV is the correction for the cell's size, mostly for the ions' polarisation beyond it. The motion and its forces are only those within the cell. They relax too little within the cell for the phonons' energy to be told from noise, but by a classical estimate the band is 0.11 eV wide at half its height at 300 K. As it came, that energy is 22 meV, for a Huang–Rhys factor of 1.9, which is only for information. The two states' parabolas cross 5.1 eV up, which is the classical barrier to capture without light. Any error in HSE06's gap passes into these energies.", "Where Cu has a partly filled d or f shell, its levels are less sure, since r²SCAN misplaces such a shell. The spin isn't settled, since with two unpaired electrons the charge of 0 lies only about 0.04 eV higher than with none.", "With the Fermi level at the valence-band top, the formation energy is 1.32 eV at a charge of +1. By these runs that charge is never stable, and in a larger cell the defect may not keep it.", "With the Fermi level less than 0.55 eV below the conduction-band bottom its energy is below zero, so it would form until it had pushed the Fermi level back.", "The level (0/−1) is probably shallow, since nearly all of its depth is the correction for the cell's size. Each charge's spin was chosen at a k-point that splits degenerate levels, and in PBEsol unless another came close there, so a higher one may be the true one. Only the nearest neighbours are listed, so longer bonds may be left out."], "on_the_method": {"known_error": "This sort of defect wasn't checked systematically, but donors' levels deeper than 0.1 eV were 0.4 eV from measured ones on average, and anion vacancies' 0.6 eV; formation energies were 0.5 eV off for Schottky and Frenkel pairs, nearly all in halides, and a like calculation of neutral oxygen vacancies was 0.8 eV off."}}, "run_times": {"this_property": ["Our DFT code, r²SCAN single point, 2 runs (8 atoms): 7 s (60 k-points) and 16 s (200 k-points) on 4 vCPUs (AMD EPYC).", "Our DFT code, r²SCAN single point with band energies (8 atoms, 128 k-points, bands at 172 k-points): 19 s on 16 vCPUs (AMD EPYC).", "Our DFT code, r²SCAN single point with band energies (8 atoms, 128 k-points, bands at 5 k-points): 12 s on 4 vCPUs (AMD EPYC).", "Our DFT code, HSE06 single point with band energies (8 atoms, 75 k-points, bands at 2 k-points): 2.0 min on 16 vCPUs (AMD EPYC).", "Our DFT code, r²SCAN single point with band energies (8 atoms, 100 k-points, bands at 4 k-points): 14 s on 4 vCPUs (AMD EPYC).", "Our DFT code, r²SCAN DFPT Γ-point phonons, permittivity and Born charges with their ground state (8 atoms, 200 k-points, further k-points of its own for the field's response): 4.8 min on 16 vCPUs (AMD EPYC).", "pydefect, finite-size charge corrections, 25 runs: 2 to 3 s each on 4 vCPUs (AMD EPYC), summing to 52 s.", "Its runs, timed or not, include those on the perfect crystal, and any on an element, but not those behind its hull of competing phases."]}}